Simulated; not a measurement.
{"formula": "Li2MnNpO6", "space_group": "R3", "property": "magnetic ground state among collinear orders", "method": {"name": "r²SCAN", "program": "dft", "known_error": "On compounds of Ce, Yb and the actinides in our tests, it told rightly whether a magnet has a net moment or is an antiferromagnet in 29 of 41, and gave moments to 30 of 43 that have no magnetic order."}, "notes": ["The moments are spins alone, and a site's is that within a sphere whose radius is about 0.4 of its atom's shortest bond.", "A label such as O2 counts that element's sites, in the structure's order.", "The values with spin–orbit coupling rest on a further run, with no atom moved and the spins started along c. All the others leave it out. A small change in an actinide's spin doesn't show that the coupling matters little.", "A partly filled 5f shell has several states in r²SCAN, and a calculation can end in one that is up to 0.1 eV per atom above the lowest, with another gap and another ranking of the magnetic orders.", "The moments on neptunium are the spins alone, without the orbital moment, which opposes the spin and is usually as large or larger. The real moments on neptunium, and their order, may be quite different, or they may vanish.", "r²SCAN puts the filled 5f levels of neptunium too high and the empty ones too low, so the real gap may be much wider than r²SCAN's, as it was by 1.5 to 2 eV in our tests of three dioxides."], "caution": "Some of these results are doubtful; see the notes after them.", "values": {"magnetic_order": "ferromagnetic", "kind_of_order_is_decided_in_this_method": true, "net_moment_μB_per_formula_unit": 4.0, "magnetisation_T": 0.45, "site_moments_μB": {"Mn": 2.48, "Np": 1.08, "O2": -0.04}, "with_spin_orbit": {"sizes_of_spin_moments_μB": {"Mn": 2.48, "Np": 1.0}, "net_spin_moment_μB_per_formula_unit": 3.94}, "without_it_on_the_same_k_points": {"sizes_of_spin_moments_μB": {"Mn": 2.48, "Np": 1.08}, "net_spin_moment_μB_per_formula_unit": 4.0}, "list_of_orders": [{"order": "parallel spins", "energy_meV_per_magnetic_atom": 0}, {"order": "spins opposed in all of the Mn–Np pairs at 3.72 Å and none at 3.74 Å", "energy_meV_per_magnetic_atom": 1.9}, {"order": "spins opposed in 1/3 of the Mn–Np pairs at 3.72 Å and 1/3 at 3.74 Å", "energy_meV_per_magnetic_atom": 2.5}, {"order": "spins opposed in none of the Mn–Np pairs at 3.72 Å and all at 3.74 Å", "energy_meV_per_magnetic_atom": 3.2}, {"order": "Mn opposed to Np (spins opposed in all of the Mn–Np pairs at 3.72 Å and all at 3.74 Å)", "energy_meV_per_magnetic_atom": 12.1}]}, "structure": {"cell": {"a": 5.127, "c": 13.638}, "sites": [["Li", "3a", 0, 0, 0], ["Li", "3a", 0, 0, 0.5004], ["Mn", "3a", 0, 0, 0.214], ["Np", "3a", 0, 0, 0.7152], ["O", "9b", 0.0066, 0.6287, 0.9565], ["O", "9b", 0.0529, 0.3604, 0.7961]], "relaxed_in": "r²SCAN", "starting_structure": "a calculated one from the Alexandria database"}, "ground_state": {"method": "r²SCAN", "program": "dft", "energy_above_hull_meV_per_atom": 61}, "notes_on_the_results": {"notes": ["By their coarse meshes of k-points, the list's energies can be several meV off.", "The crystal's relaxation began in space group P1 with 10 atoms in the primitive cell, and ended within 0.03 Å of the higher symmetry of space group R3.", "The pairs that O bridges at over 140° are Mn–O–Np at 3.72 Å (141°) and 3.74 Å (142°).", "This is the lowest state found from 14 collinear starts. The list's distances and energies, per Mn or Np atom, are from rougher runs with fewer k-points, on the structure relaxed from parallel spins. With the two compared states relaxed and with the full k-points, the best other state lies 1.5 meV per Mn or Np atom higher. The gap depends on the magnetic order: on the k-points of the final runs in r²SCAN, an order with opposed spins at +1.5 meV per Mn or Np atom has a gap about 0.3 eV wider than the given order's. The list leaves out further states, from +5.2 up."]}}